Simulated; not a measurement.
{"property": "formation energy and charge levels of a defect in a 2D semiconductor or insulator", "host": "monolayer antimonene (buckled honeycomb)", "formula": "Sb", "defect": "an adatom of Pd", "symbol": "Pd_ad", "series": ["Adatoms on monolayer antimonene, with what is put in changing", "Monolayers with Pd as an adatom, with the host changing"], "method": "Plane-wave PAW DFT in our DFT code, on a free-standing monolayer that repeats only in its plane, with no symmetry and no vibrations. r²SCAN+rVV10 made 95 rough relaxations in a cell of 24 sites at one k-point, from different sites, remade bonds, random moves and net spins, and from the lowest neutral shapes among 120 relaxations in a learned potential. The search had no starts from the learned potential PET-MAD. In 3,051 other cases its starts gave a neutral form over 0.1 eV (4% of a typical gap) below the other first starts' in 1.0%, and such a form of another defect in 2.4%. That test covered only neutral states. r²SCAN+rVV10 relaxed the lowest few at each charge in the main cell of 72 sites at Γ, and HSE06, which has no dispersion here, relaxed the lowest few of those, and each charge's shape at the next. r²SCAN+rVV10 also tried HSE06's lowest. rev-vdW-DF2 relaxed only r²SCAN+rVV10's lowest, or failing that HSE06's. Each of these three functionals has its own lattice, which is held. Forces were brought under 0.025 eV/Å. The charges from −2 to +2 were tried. The screened hybrid is a single point on HSE06's structure. It is r²SCAN with a share of exact exchange that follows the sheet's calculated screening, from 7% at short range to 100% at long range. Spin–orbit coupling is only in the values that name it, which are single points with any moment along the normal. Each listed charge's lowest state in the main cell was tested by our DFT code's search for lower electronic states. A charged cell is corrected to a lone defect by our own form of the dielectric-slab correction (after Komsa and others, Phys. Rev. X 4, 031044), with r²SCAN+rVV10's static polarisabilities and the far atoms' potentials.", "lab_check_and_known_error": "This kind missed its lab check for levels, sites and ionisation energies, and passed it for the type of doping. The levels were measured by tunnelling in Mo and W dichalcogenides on substrates, while these sheets are free, and are themselves uncertain by 0.1 to 0.35 eV. With spin–orbit shifts added, HSE06's one-electron levels missed 21 measured depths by 0.30 eV on average (14% of the gap, against a mark of 10%), mostly by being shallower, and ordered 87% of clearly different pairs rightly. Its charge transition levels missed 12 by 0.29 eV (15%), the screened hybrid's by 0.27 (14%), and both ordered only 55% rightly. HSE06 had the measured type of doping in 24 of 26 cases, and the site, shape or spin in 10 of 14, some of them measured on thicker crystals, and two hosts' ionisation energies missed by 3% on average. Before doubtful measurements were set aside those were 25 of 29, 10 of 15 and, for three hosts, 6%. No formation energy was checked against a measurement. In r²SCAN+rVV10, and mostly in Mo and W dichalcogenides, a cell about twice as large moved formation energies and levels by 0.02 eV on average (under 1% of the mean energy or gap), though a shallow carrier's can move by 0.2. In that functional VASP repeated 49 formation energies to 0.02 eV on average (0.7% of their mean size), and 99 levels to under 0.01 eV (0.3% of the gap). In 59 cases from across this kind, a search with three times the starts found an HSE06 state that was over 0.1 eV lower (4% of a typical gap) at 10 of 195 charges, by up to 0.85 eV, though at none in a Mo or W dichalcogenide.", "definitions": "A defect counts as named while its guests stay near their sites and no other atom leaves its own by most of a bond. Other defects of the same atoms, such as swaps, weren't searched in full. Charge transition levels are thermodynamic, between the lowest shapes and spins found at each charge, and include the weakly screened energy of charging a sheet in vacuum. Of the band gaps, only the screened hybrid's and G₀W₀'s have that energy too, so a level just beyond another method's edge (a negative depth) can be inside a free sheet's gap. The screened hybrid's depths can be a few tenths of an eV too large, as its gap is mostly wider than G₀W₀'s and lacks spin–orbit coupling. A substrate or a dielectric would narrow the gap, and make donors and acceptors shallower. A carrier spreads over the cell if its mean weight on the outer half of the atoms is over 60% of that on all. A charge that is only such a carrier isn't counted, and a method that doesn't hold a charge has no value for its levels. A defect that is positive at mid-gap acts as a donor, and one that is negative as an acceptor, while a neutral one may still be a deep trap. There two charges are given where a level lies within 0.1 eV, and a neutral defect's spread carrier counts as given up. The screening length is 2π times the in-plane polarisability. One-electron levels are Kohn–Sham eigenvalues above that method's valence band, aligned by the far atoms with no charge correction. They're among the ten bands on either side of the last filled one, less those that spread over the cell. Without spin or spin–orbit coupling each holds two electrons. HSE06's solid reservoirs have r²SCAN+rVV10's cells, which are scaled to its own minimum unless they hold layers, chains or molecules. In a limit that is rich in one of the host's elements, the monolayer sets the other's, and no further compound is considered. A method in which the monolayer is unstable against its elements has no such limits. Heights count from the bent sheet, and nearest atoms are in Å from the defect's middle, with z along the normal. Moments are Hirshfeld's. A small v is a vacancy.", "notes": ["HSE06 suits metals poorly, so its formation energies that rest on metallic Pd are less sure, though the levels don't rest on that. In HSE06, r²SCAN+rVV10 and rev-vdW-DF2 that metal has a cohesion of about 3.0, 4.4 and 4.0 eV an atom.", "At the charge +2, HSE06 didn't hold a further hole at the defect.", "In HSE06 the level to the charge -2 lies well inside the conduction band, and isn't listed."], "host_values": {"lattice_constants_Å": {"HSE06": [4.08], "r²SCAN+rVV10": [4.071], "rev-vdW-DF2": [4.098]}, "bonds_in_HSE06_Å": {"Sb–Sb": [2.85]}, "band_gap_eV": {"HSE06": 1.8, "screened hybrid": 2.53, "r²SCAN+rVV10": 1.5, "rev-vdW-DF2": 1.22, "r²SCAN+rVV10 with spin–orbit coupling": 1.23, "G₀W₀ from r²SCAN, on HSE06's structure": 2.48}, "valence_band_from_the_vacuum_eV": {"HSE06": -5.24, "screened hybrid": -5.63, "r²SCAN+rVV10": -5.07, "rev-vdW-DF2": -4.96, "r²SCAN+rVV10 with spin–orbit coupling": -4.8}, "static_screening_length_in_r²SCAN+rVV10_Å": 31.1}, "states": [{"charge": 1, "method": "HSE06", "net_spin_μB": 1, "structure": "One Pd lies in the sheet's middle plane, in a hollow, with 6 Sb at 2.68 (×4) and 2.70 (×2) Å. The sheet bends by 0.3 Å across the cell.", "largest_moments_μB": ["Sb 0.06", "Sb 0.06", "Pd 0.05"], "Bader_charges_e": ["Pd -0.52"], "charge_correction_eV": 0.57, "nearest_atoms": ["Pd 0.00 0.00 0.00", "Sb 2.24 1.24 -0.78", "Sb -2.24 -1.24 0.77", "Sb -0.05 2.57 0.77", "Sb 0.06 -2.57 -0.78", "Sb -2.24 1.30 -0.78", "Sb 2.24 -1.31 0.77"]}, {"charge": 0, "method": "HSE06", "net_spin_μB": 0, "structure": "One Pd lies in the sheet's middle plane, in a hollow, with 6 Sb at 2.69 Å. The sheet bends by 0.4 Å across the cell.", "Bader_charges_e": ["Pd -0.52"], "nearest_atoms": ["Pd 0.00 0.00 -0.02", "Sb 2.24 1.29 -0.76", "Sb 0.00 -2.58 -0.76", "Sb -2.24 1.29 -0.75", "Sb 0.00 2.58 0.74", "Sb -2.23 -1.29 0.74", "Sb 2.23 -1.29 0.74"]}, {"charge": -1, "method": "HSE06", "net_spin_μB": 1, "structure": "One Pd lies in the sheet's middle plane, in a hollow, with 6 Sb at 2.67 (×2), 2.71 (×2) and 2.74 (×2) Å. Of the host's atoms, these have drawn apart: Sb–Sb from 2.85 to 3.76 Å. The sheet bends by 0.4 Å across the cell.", "largest_moments_μB": ["Sb 0.23", "Sb 0.23", "Pd 0.06"], "Bader_charges_e": ["Pd -0.53"], "charge_correction_eV": 0.59, "nearest_atoms": ["Pd 0.00 0.00 -0.03", "Sb -0.41 2.42 1.01", "Sb 2.31 0.84 -1.06", "Sb -2.34 1.16 -0.75", "Sb 2.18 -1.45 0.71", "Sb -2.23 -1.37 0.77", "Sb -0.06 -2.63 -0.80"], "next_states_found": [{"higher_by_eV": {"HSE06": 0.17}, "net_spin_μB": 1, "structure": "One Pd lies 0.31 Å beyond the sheet's outer plane of atoms, in a hollow, with 4 Sb at 2.53, 2.61 and 2.65 (×2) Å. Of the host's atoms, these have drawn apart: Sb–Sb from 2.85 to 4.52 Å. The sheet bends by 0.5 Å across the cell."}]}], "lowest_neutral_shapes_of_the_search": [{"method": "r²SCAN+rVV10, roughly, in the small cell", "above_the_lowest_eV": 0.0, "net_spin_μB": 0, "structure": "One Pd lies in the sheet's middle plane, in a hollow, with 6 Sb at 2.67 Å."}, {"method": "r²SCAN+rVV10, roughly, in the small cell", "above_the_lowest_eV": 0.3, "net_spin_μB": 0, "structure": "One Pd lies 0.94 Å beyond the sheet's outer plane of atoms, in line with a site of Sb on the sheet's far side along the normal, with 4 Sb at 2.60 (×2) and 2.63 (×2) Å."}, {"method": "r²SCAN+rVV10, roughly, in the small cell", "above_the_lowest_eV": 0.73, "net_spin_μB": 0, "structure": "One Pd lies 1.37 Å beyond the sheet's outer plane of atoms, in a hollow, with 3 Sb at 2.62 and 2.64 (×2) Å. The sheet bends by 0.2 Å across the cell."}], "run_times": ["r²SCAN+rVV10 single point in our DFT code (24 atoms): 11 s on 4 vCPUs (AMD EPYC).", "r²SCAN+rVV10 rough relaxations of the search, up to eight in turn, in our DFT code, 17 runs (25 atoms): 39 to 1,202 s each on 4 vCPUs (AMD EPYC 9755).", "relaxations with a learned potential, and not DFT (25 atoms): 2 s on one shared H100.", "r²SCAN+rVV10 single point in our DFT code, 5 runs (72 to 73 atoms): 31 to 153 s each on 16 vCPUs (AMD EPYC, AMD EPYC 9755).", "r²SCAN+rVV10 relaxation in our DFT code, 11 runs (73 atoms): 136 to 646 s each on 16 vCPUs (AMD EPYC 9755, Intel Xeon 6975P-C).", "HSE06 single point in our DFT code (72 atoms): 15 s on one H200.", "HSE06 relaxation in our DFT code, 12 runs (73 atoms): 13 to 32 s each on one H100.", "HSE06 search for a lower electronic state in our DFT code, 5 runs (73 atoms): 32 to 44 s each on one H100.", "screened hybrid single point in our DFT code (72 atoms): 30 s on one H200.", "screened hybrid single point with a search for a lower electronic state in our DFT code, 4 runs (73 atoms): 57 to 122 s each on one H100.", "rev-vdW-DF2 single point in our DFT code (72 atoms): 29 s on 16 vCPUs (AMD EPYC).", "rev-vdW-DF2 relaxation with a search for a lower electronic state in our DFT code, 4 runs (73 atoms): 166 to 480 s each on 16 vCPUs (AMD EPYC 9755).", "r²SCAN+rVV10 search for a lower electronic state in our DFT code, 3 runs (73 atoms): 330 to 511 s each on 16 vCPUs (AMD EPYC 9755).", "r²SCAN+rVV10 spin–orbit single point in our DFT code (72 atoms): 15 s on one H200.", "r²SCAN+rVV10 spin–orbit single point with a search for a lower electronic state in our DFT code, 3 runs (73 atoms): 17 to 36 s each on one H100."]}